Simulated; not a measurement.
{"formula": "CdBr2", "space_group": "R-3m", "property": "shifts of the vibrations at Γ with pressure", "method": {"name": "harmonic modes at Γ, from force constants by displacements in r²SCAN+rVV10, in cells with 2% less and more volume, with the shape and atoms relaxed", "program": "The DFT code, with our own scripts for the modes and their slopes", "known_error": "In our tests on 14 insulators without moments, half of 62 measured slopes, all under 10 cm⁻¹ per GPa, were met within 0.4, and nine in ten within 1.1."}, "notes": ["A Grüneisen parameter is −d ln ν/d ln V, and a slope is that times the frequency over the bulk modulus, both at zero pressure and 0 K.", "In our tests, two codes' Grüneisen parameters differed by up to 0.15 for lines above 170 cm⁻¹, and mostly by up to 0.4 for those from 90 to 150, and none under 90 was compared. For a line near 90 cm⁻¹ that pressure softens fast, they were −5.9 and −4.4.", "Polar modes are taken at their transverse frequencies.", "The remaining notes are on the crystal's structure and ground state.", "The gap of a halide in r²SCAN+rVV10 is typically 25 to 35% too narrow, by our tests."], "values": {"highest_mode_slope_cm-1_per_GPa": 2.6, "highest_mode_gruneisen_parameter": 0.3, "least_gruneisen_parameter_of_modes_from_50_cm-1": 0.3, "modes": [{"frequency_cm-1": 81, "symmetry": "Eg", "allowed_in": "Raman", "gruneisen_parameter": 1.1, "slope_cm-1_per_GPa": 4.7, "kinetic_energy_and_motion": "Br 100%"}, {"frequency_cm-1": 113, "symmetry": "Eu", "allowed_in": "infrared", "gruneisen_parameter": 0.8, "slope_cm-1_per_GPa": 4.8, "kinetic_energy_and_motion": "Cd 59%, Br 41%; stretches Cd–Br"}, {"frequency_cm-1": 149, "symmetry": "A1g", "allowed_in": "Raman", "gruneisen_parameter": 1.1, "slope_cm-1_per_GPa": 8.0, "kinetic_energy_and_motion": "Br 100%"}, {"frequency_cm-1": 164, "symmetry": "A2u", "allowed_in": "infrared", "gruneisen_parameter": 0.3, "slope_cm-1_per_GPa": 2.6, "kinetic_energy_and_motion": "Cd 59%, Br 41%; stretches Cd–Br"}], "bulk_modulus_GPa": 20, "percent_change_of_axes_for_1_percent_of_volume": {"a": 0.17, "c": 0.67}}, "structure": {"cell": {"a": 3.981, "c": 18.869}, "sites": [["Cd", "3a", 0, 0, 0], ["Br", "6c", 0, 0, 0.2503]], "relaxed_in": "r²SCAN+rVV10", "starting_structure": "a calculated one from the Materials Project"}, "ground_state": {"method": "r²SCAN+rVV10", "program": "dft", "energy_above_hull_meV_per_atom": 0, "magnetic_order": "none"}, "notes_on_the_results": {"notes": ["A separate calculation of its harmonic spectrum, by frozen waves, found no imaginary mode at its own wavevectors."]}, "run_times": {"this_property": ["r²SCAN+rVV10 relaxation in a fixed cell, 5 runs (3 atoms, 500 k-points): from 8 s (1 step) to 12 s (3 steps) on 4 vCPUs (AMD EPYC), summing to 51 s.", "r²SCAN+rVV10 finite-difference Γ-point phonons with their ground state, 3 runs (3 atoms, 108 k-points): 9 to 28 s each on 4 vCPUs (Intel Xeon), summing to 47 s.", "Together these used 6.5 vCPU-minutes."]}}